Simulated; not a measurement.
{"title": "Solution and diffusion of H in amorphous MoN", "host": "amorphous MoN", "guest": "H", "method": "Plane-wave PAW DFT in VASP 6.6.1, as means over periodic cells of 100 to 120 atoms that learned potentials quenched. The learned potential PET-MAD-S 1.6 mapped the guest's sites and hops. r²SCAN chose among them, and relaxed the lowest site and the highest saddle. PBEsol and RPBE are single points on those structures, scaled to their own volumes of the host, and may themselves prefer others. The searches, relaxations and vibrations used 400 eV, the k-point (¼, ¼, ¼), Gaussian smearing of 0.15 eV and, for most elements, cheaper PAW files. The final single points used 500 eV, a shifted 2×2×2 mesh and smearing of 0.1 eV, extrapolated to none, with the files H_GW, N_GW_new, Mo_sv. Atoms were moved without spin. r²SCAN's final run was repeated from starting moments for the glass alone, and for another structure if that or a rough test of its own gained over 0.01 eV. The lower counts, and the other methods have no spin. r²SCAN favours moments, so a few μB in a cell needn't mean that the real glass is magnetic. The potential's own forces on the glass alone were subtracted from it, and we added weak springs against the glass's rearrangements, which it puts too low. Sites and tops were ranked by DFT's single points, less the potential's estimate of their further relaxation, and it also chose the steps of DFT's relaxations. The highest saddle was converged on DFT's forces, has a negative curvature along its mode, and was relaxed to both sides. The energies of the other sites and tops are r²SCAN's single points at structures that the potential relaxed, and so are too high, and can lie over the converged saddle. The chain's neighbours and jumps are all the potential's, and its sample of places is spread evenly over the potential's ranking.", "lab_check": "This sort of case hasn't been checked against measurements. For H in metallic glasses, the same calculation mostly gave barriers that were too high, by 30 to 80%, and too low a D.", "known_errors": "Six cells with H, O or F were repeated in r²SCAN in four ways: on a 3×3×3 mesh, at 600 eV with more exact PAW files, relaxed on the final settings, and in a second program (our DFT code). The activation energy of diffusion moved by at most 0.08 eV or 6%, and the solution energy by at most 0.03 eV or 14% for H, and 0.11 eV or 3% for O and F. The search can err by more. A harder map, from another seed, changed neither energy in three cells with H. In six with O or F it left the solution energy alone, and changed the activation energy by −7 to +3%, or once by −13% through a fall of the glass's own. In three with Cl it moved the solution energy by −0.9 to +0.2 eV (up to 70%), and the activation energy by −8 to +39%. Relaxing four more sites in DFT gave a lower total energy in 2 of 12 cells with O or F, by 8 and 24% of the activation energy, perhaps through falls of the glass's own. No other guest had these tests. They came before a further search, with the guest in each host atom's place, which a cell names if it had it. Between the cells of one glass, the activation energy of diffusion has a standard deviation of about 15%. The solution energy's is 0.06 eV for H in alloys and 0.2 eV in nitrides and carbides (of a typical 0.4 eV), 0.2 to 0.3 eV for N, O and F (about 10%), 0.3 to 0.4 eV for B, C and Cl (35 to 50%), and 0.2, 0.45 and 0.7 eV for He, S and Ar (about 20%). Br's is 0.7 eV, as large as its typical value. A smaller difference between two hosts may be chance.", "the_host": {"cells": "3 periodic cells with no surface, chosen from four or five for a low energy and no strong Bragg peak, though so small a cell can be partly ordered or demixed. Learned potentials quenched them from the melt (NEP89, under 1 GPa, at about 400 K/ps; PET-MAD-S 1.6 at about 200 K/ps), with springs to keep hot anions from pairing. The learned PET-MAD-S 1.6 annealed each briefly and kept whichever of 430 or more local disturbances, swaps of unlike atoms among them, lowered it, and r²SCAN relaxed it to about zero stress, in our DFT code, which also gave its density and modulus. Such a glass can still settle further, and a deposited film can be more porous, less pure or crystalline.", "atoms_in_a_cell": {"Mo": 56, "N": 56}, "density_g_cm3": 7.95, "rough_bulk_modulus_GPa": 240.0}, "definitions": "The guest is one added, neutral atom in a cell of fixed size. No atom is taken out, so a slow reaction with the film could end lower. Its solution energy is that of the lowest site found, over the glass and one atom's share of H₂ gas, in the same method. The activation energy of permeation is that of the highest saddle on the lowest chain of hops found that repeats without end, in whichever direction is easiest, from the same zero, and can be negative. That of diffusion is the difference of the two. Both are for a dilute guest that has found the lowest site, with no pores, surfaces or other guests, and none of the three includes vibrations. A chain restores the glass once in each period, so any easier way that leaves it changed, as by trading places with its atoms, is missed. Sites at which the potential shows that the glass has had a fall of its own aren't used. Where DFT still finds that the glass's moves at the site or the saddle lower it without the guest, that energy counts from the lower glass. The guest's own damage can hide such a fall, and none is taken out of the total energies of the chain and the other places. Vibrations are the guest's own, harmonic, with the host held, and at the saddle the two highest count. All three can be real there, since the unstable mode also moves the host. A zero-point term is to be added to its energy. D can be off by several orders of magnitude, and by most when cold. It's the chain's mean squared jump times the quantum harmonic rate from the lowest site over the highest saddle, with no tunnelling, no other sites filled and no other saddles. Its mean over the cells is geometric. A partial volume comes from the rise in pressure and the host's rough bulk modulus, and so does the estimated change at a relaxed volume, which isn't included in any value. Neighbours are at most 15% farther than the nearest atom, or 28% once each distance is divided by the sum of the two covalent radii. atoms_near gives the x, y and z from the guest, in Å, of the atoms within 3.4 Å. Charges are Bader's.", "means_over_the_cells": {"solution_energy_eV": {"r²SCAN": -0.33, "PBEsol": -0.48, "RPBE": -0.14}, "activation_energy_of_permeation_eV": {"r²SCAN": 1.05, "PBEsol": 0.84, "RPBE": 1.15}, "activation_energy_of_diffusion_eV": {"r²SCAN": 1.38, "PBEsol": 1.32, "RPBE": 1.29}, "zero-point_terms_eV": {"r²SCAN": {"solution_energy": 0.13, "activation_energy_of_permeation": 0.04, "activation_energy_of_diffusion": -0.09}}, "log10_of_D_in_m²_per_s": {"25 °C": {"r²SCAN": -28.5, "PBEsol": -27.5, "RPBE": -27.0, "spread": 1.5}, "100 °C": {"r²SCAN": -24.1, "PBEsol": -23.3, "RPBE": -22.9, "spread": 1.2}, "400 °C": {"r²SCAN": -16.1, "PBEsol": -15.7, "RPBE": -15.5, "spread": 0.7}}, "log10_of_the_ideal_gas's_pressure_in_bar_that_half_fills_the_lowest_site": {"25 °C": {"r²SCAN": -1.6, "PBEsol": -6.7, "RPBE": 4.8, "spread": 11.6}, "100 °C": {"r²SCAN": 0.1, "PBEsol": -4.0, "RPBE": 5.2, "spread": 9.2}, "400 °C": {"r²SCAN": 3.1, "PBEsol": 0.9, "RPBE": 6.0, "spread": 5.1}}}, "methods_agree_on_the_sign_of": {"solution_energy": true, "activation_energy_of_permeation": true}, "methods'_spread_as_a_%_of_the_activation_energy_of_diffusion": 6, "by_cell": {"cell 1": {"search": "On the potential, 450 starts, 100 shakes of the lower sites and 370 rough paths gave sites at 128 places over 1 Å apart, and 51 saddles. No saddles were found to join 3 of the paths that were refined, which count by their highest points.", "solution_energy_eV": {"r²SCAN": -0.34, "PBEsol": -0.45, "RPBE": -0.14}, "activation_energy_of_permeation_eV": {"r²SCAN": 1.1, "PBEsol": 0.86, "RPBE": 1.18}, "activation_energy_of_diffusion_eV": {"r²SCAN": 1.44, "PBEsol": 1.3, "RPBE": 1.33}, "r²SCAN": {"lowest_site": {"neighbours_Å": "N 1.03", "charge_e": 0.38, "cell's_moment_μB": {"with_the_guest": 0.0, "glass_alone": 0.0}, "wavenumbers_per_cm": "752, 857, 3211", "partial_volume_Å³": 1.0, "estimated_change_at_a_relaxed_volume_eV": 0.0, "host's_largest_move_Å": "Mo 0.19", "without_the_guest": "the glass relaxes back", "atoms_near": "N -0.07 -1.01 -0.16; Mo 1.64 1.82 0.41; N -1.31 -0.10 2.26; Mo -2.10 -1.40 -0.83; Mo -0.65 -1.96 1.71; N 1.06 1.95 -1.55; N 1.64 0.65 2.08; N -2.74 0.47 -0.44; Mo 1.65 -2.29 -0.02; N -0.07 2.61 1.27; Mo 0.31 -1.53 -2.52; Mo -0.39 1.18 -2.81; N -1.49 -0.52 -2.70; N 2.28 -1.38 -1.73; Mo 2.24 0.49 -2.28; N -1.64 2.34 -1.65; Mo -0.25 3.27 -0.61; Mo -3.08 -0.23 1.35"}, "highest_saddle": {"neighbours_Å": "N 1.63, Mo 1.76, Mo 1.95, Mo 2.18", "charge_e": -0.23, "cell's_moment_μB": {"with_the_guest": 0.0, "glass_alone": 0.0}, "wavenumbers_per_cm": "437i, 961, 1443", "partial_volume_Å³": 1.7, "estimated_change_at_a_relaxed_volume_eV": 0.0, "host's_largest_move_Å": "N 0.16", "without_the_guest": "the glass relaxes back", "atoms_near": "N -0.97 0.93 0.91; Mo 0.88 -0.80 -1.30; Mo -0.62 -1.29 1.32; Mo 0.72 2.06 0.00; N 1.04 -2.02 0.49; N 0.70 1.25 -1.87; N 1.57 1.24 1.61; Mo 2.11 -0.66 1.47; Mo -1.56 -1.43 -1.62; N -2.33 -1.37 0.25; Mo -2.87 0.61 0.55; Mo -1.08 0.83 -2.70; N -2.65 0.27 -1.47; N -0.61 -0.45 3.13"}, "total_energies_over_the_lowest_site's_on_the_searches'_settings_eV": {"an_even_sample_of_the_places": [["1 Mo, 1 N", 0.57], ["3 Mo", 0.87], ["2 Mo, 1 N", 1.22], ["2 Mo, 1 N", 0.95], ["2 Mo, 1 N", 1.12], ["2 Mo, 1 N", 1.39], ["2 Mo, 1 N", 1.47], ["2 Mo, 1 N", 1.88], ["3 Mo, 1 N", 2.01], ["3 Mo, 3 N", 2.22]], "one_period_of_the_chain": [{"from": "3 Mo", "site_eV": 0.75, "jump_Å": 2.4, "through": "3 Mo, 1 N", "converged_saddle_eV": 1.56}, {"from": "3 Mo, 1 N", "site_eV": 1.36, "jump_Å": 2.0, "through": "3 Mo", "top_eV": 1.78}, {"from": "3 Mo, 1 N", "site_eV": 1.35, "jump_Å": 0.1, "saddle": "none on the potential"}, {"from": "2 Mo, 1 N", "site_eV": 1.14, "jump_Å": 2.4, "through": "1 Mo", "rough_path's_top_eV": 1.22}, {"from": "2 Mo", "site_eV": 0.9, "jump_Å": 2.6, "through": "2 Mo, 2 N", "top_eV": 1.24}, {"from": "3 Mo", "site_eV": 0.34, "jump_Å": 2.4, "through": "2 Mo, 1 N", "top_eV": 1.03}, {"from": "2 Mo, 1 N", "site_eV": 0.7, "jump_Å": 2.2, "through": "1 Mo, 1 N", "top_eV": 1.07}, {"from": "1 Mo, 1 N", "site_eV": 0.57, "jump_Å": 1.5, "through": "3 Mo, 1 N", "top_eV": 1.49}, {"from": "2 Mo", "site_eV": 0.52, "jump_Å": 1.6, "saddle": "none on the potential"}, {"from": "3 Mo", "site_eV": 1.55, "jump_Å": 2.1, "through": "3 Mo, 1 N", "top_eV": 1.54}]}}}, "cell 2": {"search": "On the potential, 450 starts, 100 shakes of the lower sites and 246 rough paths gave sites at 134 places over 1 Å apart, and 32 saddles. No saddles were found to join 2 of the paths that were refined, which count by their highest points.", "solution_energy_eV": {"r²SCAN": -0.36, "PBEsol": -0.6, "RPBE": -0.2}, "activation_energy_of_permeation_eV": {"r²SCAN": 0.83, "PBEsol": 0.61, "RPBE": 0.98}, "activation_energy_of_diffusion_eV": {"r²SCAN": 1.19, "PBEsol": 1.21, "RPBE": 1.18}, "r²SCAN": {"lowest_site": {"neighbours_Å": "N 1.03, Mo 2.34", "charge_e": 0.38, "cell's_moment_μB": {"with_the_guest": 0.0, "glass_alone": 0.0}, "wavenumbers_per_cm": "802, 999, 3180", "partial_volume_Å³": -0.1, "estimated_change_at_a_relaxed_volume_eV": 0.0, "host's_largest_move_Å": "N 0.44", "without_the_guest": "the glass relaxes back", "atoms_near": "N 0.82 0.49 -0.39; N 0.44 -1.25 1.70; N -1.67 0.93 -1.22; Mo -1.91 1.03 0.87; Mo 2.07 -1.22 0.43; Mo 0.16 1.16 -2.26; N 0.94 -2.23 -0.86; Mo 0.97 2.39 0.27; N -0.28 1.78 1.90; N -2.71 -0.83 0.64; Mo -1.54 -1.51 2.11; Mo 0.33 -1.72 -2.77; N 2.84 0.35 1.84"}, "highest_saddle": {"neighbours_Å": "N 1.39, Mo 1.91, Mo 1.91", "charge_e": -0.06, "cell's_moment_μB": {"with_the_guest": 0.0, "glass_alone": 0.0}, "wavenumbers_per_cm": "989i, 840, 1327", "partial_volume_Å³": 1.2, "estimated_change_at_a_relaxed_volume_eV": 0.0, "host's_largest_move_Å": "Mo 0.38", "without_the_guest": "the glass relaxes back", "atoms_near": "N -1.26 -0.56 -0.15; Mo 1.78 -0.22 0.66; Mo -1.26 1.30 0.61; N 1.09 -1.59 -0.69; N 0.59 -0.87 2.26; Mo -0.28 -2.40 0.76; N 2.14 1.44 -0.39; Mo 0.48 1.98 -1.86; N -0.06 2.78 -0.02; Mo -2.16 -0.07 -1.81; N 1.38 0.32 -2.66; Mo 0.53 -1.48 -2.82; Mo -0.34 0.68 3.25"}, "total_energies_over_the_lowest_site's_on_the_searches'_settings_eV": {"an_even_sample_of_the_places": [["2 Mo", 0.66], ["4 Mo", 1.01], ["2 Mo", 1.19], ["2 Mo, 1 N", 1.3], ["4 Mo", 1.4], ["3 Mo, 1 N", 1.55], ["3 Mo, 1 N", 1.45], ["3 Mo, 1 N", 1.78], ["3 Mo, 1 N", 1.99], ["4 Mo, 1 N", 2.31]], "one_period_of_the_chain": [{"from": "1 Mo, 1 N", "site_eV": 0.72, "jump_Å": 2.4, "through": "2 Mo, 1 N", "converged_saddle_eV": 1.2}, {"from": "3 Mo", "site_eV": 0.73, "jump_Å": 1.9, "through": "3 Mo", "rough_path's_top_eV": 1.36}, {"from": "1 N", "site_eV": 0.92, "jump_Å": 0.0, "through": "1 N", "top_eV": 0.91}, {"from": "1 N", "site_eV": 0.61, "jump_Å": 1.5, "through": "3 Mo, 1 N", "top_eV": 1.29}, {"from": "3 Mo", "site_eV": 0.95, "jump_Å": 0.4, "through": "3 Mo", "top_eV": 0.83}, {"from": "3 Mo", "site_eV": 0.8, "jump_Å": 1.0, "saddle": "none on the potential"}, {"from": "3 Mo", "site_eV": 1.12, "jump_Å": 1.8, "through": "3 Mo", "top_eV": 1.11}, {"from": "3 Mo, 1 N", "site_eV": 0.98, "jump_Å": 1.8, "through": "3 Mo, 1 N", "top_eV": 1.17}, {"from": "3 Mo", "site_eV": 0.97, "jump_Å": 1.6, "through": "3 Mo", "top_eV": 0.97}, {"from": "5 Mo", "site_eV": 0.42, "jump_Å": 1.9, "through": "3 Mo", "top_eV": 0.64}, {"from": "4 Mo", "site_eV": 0.64, "jump_Å": 0.5, "through": "4 Mo", "top_eV": 0.61}, {"from": "3 Mo, 1 N", "site_eV": 0.61, "jump_Å": 1.8, "through": "2 Mo, 1 N", "top_eV": 1.11}]}}}, "cell 3": {"search": "On the potential, 450 starts, 100 shakes of the lower sites and 247 rough paths gave sites at 131 places over 1 Å apart, and 25 saddles.", "solution_energy_eV": {"r²SCAN": -0.29, "PBEsol": -0.39, "RPBE": -0.07}, "activation_energy_of_permeation_eV": {"r²SCAN": 1.23, "PBEsol": 1.06, "RPBE": 1.3}, "activation_energy_of_diffusion_eV": {"r²SCAN": 1.52, "PBEsol": 1.45, "RPBE": 1.37}, "r²SCAN": {"lowest_site": {"neighbours_Å": "Mo 1.84, Mo 1.94, Mo 2.24", "charge_e": -0.4, "cell's_moment_μB": {"with_the_guest": 0.0, "glass_alone": 0.0}, "wavenumbers_per_cm": "531, 923, 1489", "partial_volume_Å³": 1.0, "estimated_change_at_a_relaxed_volume_eV": 0.0, "host's_largest_move_Å": "Mo 0.18", "without_the_guest": "the glass relaxes back", "atoms_near": "Mo 1.63 -0.35 0.78; Mo -0.14 1.89 0.44; Mo 0.60 -1.15 -1.83; N -1.76 1.47 -0.49; Mo -0.55 -2.41 0.41; N -1.39 -1.70 -1.36; N 2.34 -0.25 -1.14; N 1.27 2.21 -1.07; N 1.67 1.56 1.67; N -0.36 0.78 -2.73; N 1.12 -2.18 1.50; Mo 0.08 1.20 3.10"}, "highest_saddle": {"neighbours_Å": "Mo 1.70, Mo 1.76, Mo 1.78, N 1.92", "charge_e": -0.41, "cell's_moment_μB": {"with_the_guest": 0.0, "glass_alone": 0.0}, "wavenumbers_per_cm": "554i, 1720, 2086", "partial_volume_Å³": 4.3, "estimated_change_at_a_relaxed_volume_eV": -0.02, "host's_largest_move_Å": "Mo 0.16", "without_the_guest": "the glass relaxes back", "atoms_near": "Mo -0.94 1.03 -0.98; Mo -0.48 -0.57 1.60; Mo 1.27 -0.87 -0.89; N 1.59 -0.20 1.05; N 0.49 0.31 -2.19; N -2.25 0.05 0.41; Mo 1.13 1.86 1.22; Mo -2.46 -1.44 -0.91; Mo -0.29 -3.05 -0.08; N -1.35 -2.40 1.62; Mo -2.34 1.59 1.72; N -2.52 0.14 -2.19; N 1.14 -2.72 -1.58"}, "total_energies_over_the_lowest_site's_on_the_searches'_settings_eV": {"an_even_sample_of_the_places": [["4 Mo", 0.4], ["2 Mo, 1 N", 0.74], ["2 Mo", 0.93], ["1 Mo, 1 N", 0.99], ["3 Mo", 1.45], ["2 Mo, 1 N", 1.2], ["3 Mo, 1 N", 1.45], ["3 Mo, 2 N", 1.76], ["3 Mo, 1 N", 1.68], ["3 Mo, 1 N", 2.4]], "one_period_of_the_chain": [{"from": "5 Mo", "site_eV": 0.81, "jump_Å": 2.2, "through": "3 Mo, 1 N", "converged_saddle_eV": 1.5}, {"from": "4 Mo, 1 N", "site_eV": 1.36, "jump_Å": 1.7, "saddle": "none on the potential"}, {"from": "4 Mo", "site_eV": 0.47, "jump_Å": 1.5, "through": "3 Mo", "top_eV": 0.91}, {"from": "4 Mo", "site_eV": 0.4, "jump_Å": 1.4, "through": "3 Mo", "top_eV": 0.85}, {"from": "4 Mo", "site_eV": 0.69, "jump_Å": 1.9, "through": "4 Mo", "top_eV": 0.86}, {"from": "3 Mo", "site_eV": 0.23, "jump_Å": 2.6, "through": "3 Mo", "top_eV": 0.95}, {"from": "2 Mo", "site_eV": 0.08, "jump_Å": 2.4, "through": "1 Mo, 1 N", "top_eV": 1.05}, {"from": "1 N", "site_eV": 0.18, "jump_Å": 1.7, "through": "2 Mo, 1 N", "top_eV": 0.97}, {"from": "2 Mo", "site_eV": 0.34, "jump_Å": 2.3, "through": "2 Mo", "top_eV": 0.74}, {"from": "5 Mo", "site_eV": 0.65, "jump_Å": 0.0, "saddle": "none on the potential"}]}}}}, "run_times": ["r²SCAN relaxation of the glass alone, in VASP, 3 runs (112 atoms): 520 to 859 s each on 16 vCPUs (AMD EPYC).", "a map of the guest's sites and hops on the learned potential PET-MAD-S 1.6, 3 runs (113 atoms): 1,626 to 3,811 s each on 32 vCPUs (AMD EPYC, Intel Xeon).", "r²SCAN single points, relaxations and vibrations at the guest's sites, in VASP, 3 runs (113 atoms): 1,471 to 1,718 s each on 32 vCPUs (AMD EPYC, Intel Xeon).", "final r²SCAN single point without spin, in VASP, 9 runs (112 to 113 atoms): 786 to 1,817 s each on 32 vCPUs (AMD EPYC, Intel Xeon).", "final r²SCAN single point with spin, in VASP, 3 runs (112 atoms): 1,580 to 3,247 s each on 32 vCPUs (AMD EPYC).", "r²SCAN single points with and without spin, in VASP, 6 runs (113 atoms): 436 to 701 s each on 16 vCPUs (AMD EPYC, Intel Xeon).", "final PBEsol single point without spin, in VASP, 9 runs (112 to 113 atoms): 332 to 724 s each on 32 vCPUs (AMD EPYC, Intel Xeon).", "final RPBE single point without spin, in VASP, 9 runs (112 to 113 atoms): 353 to 597 s each on 32 vCPUs (AMD EPYC, Intel Xeon).", "r²SCAN relaxation of the glass with its guest taken out, in VASP, 6 runs (112 atoms): 507 to 726 s each on 16 vCPUs (AMD EPYC, Intel Xeon).", "r²SCAN single points, saddles and vibrations along the guest's chains of hops, in VASP, 3 runs (113 atoms): 2,797 to 4,774 s each on 32 vCPUs (AMD EPYC).", "r²SCAN single points of the guest's gas or crystal, in VASP (2 atoms): 302 s on 16 vCPUs (AMD EPYC).", "PBEsol single points of the guest's gas or crystal, in VASP (2 atoms): 202 s on 16 vCPUs (AMD EPYC).", "RPBE single points of the guest's gas or crystal, in VASP (2 atoms): 217 s on 16 vCPUs (AMD EPYC)."]}